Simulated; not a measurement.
{"formula": "Ni3AuC", "space_group": "Pm-3m", "property": "orbital make-up of the electronic states", "method": {"name": "r²SCAN, with Löwdin's projections of the states", "program": "our DFT code", "known_error": "In our tests on 61 crystals, our DFT code and VASP agreed within 0.05 eV on a centre and 1 point on a share nine times in ten, but another choice of orbitals often changes a share by 10 to 60% of itself, and typically moves a centre by 0.1 eV, or by 0.3 for an early metal's d and 0.7 for a metal's p."}, "notes": ["Our DFT code projects the states on free atoms' orbitals, made orthogonal by Löwdin's method, and our own script averages over energy, so counts and shares are approximate.", "A shell's centre is the mean energy of the middle 80% of its filled states, over all its element's atoms, and its marks are the means around their 10% and 90% points. Its count includes its share of the bonds, so a formally empty shell has one too.", "Energies are from the Fermi level, and states are counted down to −12 eV, or −17 for C 2p. A shell may have gaps between its marks, so its centre is a mean and needn't be a level. Weight in a distant band can pull a mark far out, and the centre too.", "Densities of states are of both spins, and are converged to about 5%, except beside narrow peaks and in dips. Those at the Fermi level are averaged over about 0.1 eV, so beside a steep edge they take in its tail.", "The rest of the states lies in shells that aren't named, such as most elements' outer s, or in no orbital, as between the atoms. Most metals' empty p shells aren't projected on, so their neighbours' counts and shares take in part of that weight.", "These states are calculated without spin–orbit coupling, which would split Au 5d."], "caution": "The crystal's structure or ground state is in some doubt; see the notes after the results.", "values": {"filled_shells": {"Ni 3d": {"electrons_per_atom": 8.7, "centre_eV": -1.84, "lower_mark_eV": -4.6, "upper_mark_eV": -0.5}, "Au 5d": {"electrons_per_atom": 9.7, "centre_eV": -4.3, "lower_mark_eV": -5.6, "upper_mark_eV": -1.6}, "C 2p": {"electrons_per_atom": 3.5, "centre_eV": -5.42, "lower_mark_eV": -7.2, "upper_mark_eV": -2.2}}, "states_at_the_fermi_level_per_eV_per_atom": 0.5, "mean_states_per_eV_per_atom_in_ranges_from_the_fermi_level": {"−1.5 to 0 eV": 1.8, "−0.3 to 0 eV": 0.91, "0 to 0.3 eV": 0.55, "0 to 1.5 eV": 0.4}, "shares_at_the_fermi_level_percent": {"Ni 3d": 69, "C 2p": 16, "Au 5d": 4, "the rest": 11}, "states_at_the_fermi_level_per_eV_per_atom_of_its_element": {"Ni 3d": 0.57, "Au 5d": 0.089, "C 2p": 0.41}}, "structure": {"cell": {"a": 3.81}, "sites": [["Ni", "3c", 0, 0.5, 0.5], ["Au", "1a", 0, 0, 0], ["C", "1b", 0.5, 0.5, 0.5]], "relaxed_in": "r²SCAN", "starting_structure": "a calculated one from the Alexandria database"}, "ground_state": {"method": "r²SCAN", "program": "our DFT code", "energy_above_hull_meV_per_atom": 114, "magnetic_order": "ferromagnetic"}, "notes_on_the_results": {"notes": ["Within 1.5 eV of the Fermi level the density of states, per eV and atom and averaged over about 0.1 eV, is highest (2.23) at −0.90 eV. It stays above half of that from −2.83 to −0.23 eV, which reaches beyond those 1.5 eV. Within 1.5 eV of the Fermi level it is lowest (0.22) at the upper end of that range.", "The remaining notes are on the crystal's structure and ground state.", "DFT often gives a metal weak moments that the real one lacks, so this one's may not be real."]}, "run_times": {"this_property": ["Our DFT code, r²SCAN single point with density of states (5 atoms, 9×9×9 k-mesh, 17×17×17 k-mesh for the density of states, spin-polarised): 17 s on 4 vCPUs (AMD EPYC)."]}}